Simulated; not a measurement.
{"formula": "BaSrS2", "space_group": "R-3m", "property": "effective masses", "method": {"name": "r²SCAN+rVV10 without spin–orbit coupling or phonons, as the bare bands' conductivity masses, averaged over each edge's carriers at 300 K", "program": "The DFT code and BoltzTraP2 26.3.1", "known_error": "In our tests against HSE06 with spin–orbit coupling, r²SCAN's mean masses were 8% off for the electrons of 12 semiconductors and 13% off for the holes of nine, which were mostly too light."}, "notes": ["A carrier's mass is the harmonic mean over directions.", "The distance to the next band is the least at one k-point, among the states within 0.1 eV of the edge.", "Coordinates of k are in the reciprocal axes of the conventional cell.", "The remaining notes are on the crystal's structure and ground state.", "The gap in r²SCAN+rVV10 is typically 20 to 30% too narrow, by our tests."], "structure": {"cell": {"a": 4.382, "c": 21.543}, "sites": [["Ba", "3a", 0, 0, 0], ["Sr", "3b", 0, 0, 0.5], ["S", "6c", 0, 0, 0.2453]], "relaxed_in": "r²SCAN+rVV10", "starting_structure": "a calculated one from the Alexandria database"}, "values": {"electron_mass_mₑ": 0.44, "electron_masses_by_direction_mₑ": {"in the ab plane": 0.43, "along c": 0.44}, "electron_density_of_states_mass_mₑ": 1.1, "effective_density_of_conduction_states_at_300_K_per_cm3": 2.7e+19, "conduction_bottom_at": "zone-boundary point k = (0, 0.5, 1)", "distance_to_the_next_conduction_band_eV": 2.88, "hole_mass_mₑ": 0.96, "hole_masses_by_direction_mₑ": {"in the ab plane": 0.93, "along c": 1.0}, "hole_density_of_states_mass_mₑ": 1.7, "effective_density_of_valence_states_at_300_K_per_cm3": 5.7e+19, "valence_top_at": "Γ", "distance_to_the_next_valence_band_eV": 0.0}, "ground_state": {"method": "r²SCAN+rVV10", "program": "dft", "energy_above_hull_meV_per_atom": 13, "magnetic_order": "none"}, "run_times": {"this_property": ["r²SCAN+rVV10 single point with band energies, 6 runs (4 atoms, 108 k-points): from 8 s (bands at 58 k-points) to 12 s (bands at 258 k-points) on 4 vCPUs (AMD EPYC), summing to 61 s.", "BoltzTraP2, band interpolation and Boltzmann transport (4 atoms, 4 bands, 779 irreducible k-points): 47 s on 4 vCPUs (AMD EPYC).", "Together these used 7.2 vCPU-minutes."]}}